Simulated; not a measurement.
{"formula": "NaHgPO4", "space_group": "Cmcm", "property": "phonon spectrum", "method": {"name": "harmonic phonons by finite displacements in r²SCAN", "program": "The DFT code for the forces and phonopy 4.13 for the interpolation, with our own scripts for the force constants and sums", "known_error": "In our tests of r²SCAN on insulators without moments, the highest optical frequency at Γ, without any longitudinal shift, was typically 1.3% from the measured one (91 crystals) and the entropy at 298 K 1.2% (62), with nine in ten within about 6 and 4%, but one soft polar mode was 30% too low."}, "notes": ["The force constants are from frozen waves at 6 distinct wavevectors, on a superlattice that is at least 11 Å across.", "The LO–TO splitting is from Born charges and ε∞ found by perturbation theory with r²SCAN.", "The optical frequencies at Γ are without the shift of the longitudinal modes.", "The sums over the modes are given whether or not the crystal survives to each temperature, and leave out anharmonicity and thermal expansion.", "An instability between the calculated wavevectors could be missed, as could a weak one to a uniform strain.", "The Debye temperature is that of a Debye spectrum with the same mean frequency, and can lie far from the usual one, which rests on the sound waves.", "The dispersion's lines are in the reciprocal axes of the conventional cell, and run from Γ up to the wave that doubles the primitive cell. A point with * is interpolated, which is least sure for the lowest branches, and can make a real mode imaginary. At ζ = 0 the longitudinal modes have their shift for that direction.", "Wavevectors q are in the reciprocal axes of the conventional cell. After ≡ comes the shortest equivalent one.", "The values leave out spin–orbit coupling.", "The remaining notes are on the crystal's structure and ground state.", "The gap in r²SCAN is typically 20 to 30% too narrow, by our tests."], "values": {"has_imaginary_modes": false, "highest_frequency_cm-1": 1121, "optical_frequencies_at_gamma_cm-1": [40, 51, 65, 80, 91, 111, 115, 126, 134, 170, 178, 180, 187, 193, 195, 216, 220, 221, 248, 375, 384, 415, 418, 424, 460, 500, 509, 532, 550, 592, 605, 909, 936, 941, 944, 1022, 1052, 1062, 1067], "highest_longitudinal_frequency_at_gamma_cm-1": 1121, "frequencies_at_zone_boundary_cm-1": {"q = (1, 0, 0) ≡ (0, 1, 0)": [32, 45, 46, 48, 65, 80, 101, 104, 109, 120, 133, 154, 158, 168, 190, 193, 193, 201, 222, 225, 235, 259, 354, 400, 413, 420, 431, 477, 500, 515, 535, 548, 603, 614, 912, 932, 940, 945, 1053, 1061, 1068, 1072], "q = (1/2, 1/2, 0)": [35, 37, 47, 50, 65, 65, 100, 130, 130, 141, 158, 162, 163, 168, 172, 181, 188, 210, 215, 225, 229, 251, 372, 388, 417, 417, 427, 462, 513, 518, 532, 549, 595, 610, 921, 922, 941, 943, 1023, 1044, 1067, 1118], "q = (0, 0, 1/2)": [45, 45, 50, 50, 101, 101, 107, 107, 113, 113, 147, 147, 167, 167, 173, 173, 196, 196, 221, 221, 253, 253, 345, 345, 382, 382, 451, 451, 503, 503, 555, 555, 621, 621, 941, 941, 983, 983, 1053, 1053, 1059, 1059], "q = (1, 0, 1/2) ≡ (0, 1, 1/2)": [48, 48, 72, 72, 98, 98, 117, 117, 122, 122, 148, 148, 177, 177, 184, 184, 186, 186, 214, 214, 244, 244, 336, 336, 384, 384, 461, 461, 506, 506, 545, 545, 628, 628, 942, 942, 957, 957, 1048, 1048, 1060, 1060], "q = (1/2, 1/2, 1/2)": [49, 49, 66, 66, 110, 110, 137, 137, 142, 142, 154, 154, 164, 164, 178, 178, 191, 191, 219, 219, 235, 235, 338, 338, 388, 388, 454, 454, 508, 508, 548, 548, 623, 623, 942, 942, 957, 957, 1028, 1028, 1088, 1088]}, "dispersion_cm-1": {"(ζ, 0, 0)": {"ζ = 0": [0, 0, 0, 40, 51, 65, 91, 103, 111, 115, 128, 134, 170, 178, 180, 187, 193, 195, 216, 221, 248, 283, 375, 384, 415, 418, 424, 460, 509, 522, 532, 550, 592, 605, 909, 936, 941, 944, 1022, 1052, 1062, 1121], "ζ = 1/2*": [34, 39, 42, 49, 56, 66, 98, 131, 141, 144, 153, 164, 165, 173, 179, 181, 186, 198, 217, 225, 225, 250, 371, 388, 416, 418, 428, 463, 509, 520, 533, 548, 594, 609, 920, 923, 942, 942, 1022, 1050, 1070, 1112], "ζ = 1": [32, 45, 46, 48, 65, 80, 101, 104, 109, 120, 133, 154, 158, 168, 190, 193, 193, 201, 222, 225, 235, 259, 354, 400, 413, 420, 431, 477, 500, 515, 535, 548, 603, 614, 912, 932, 940, 945, 1053, 1061, 1068, 1072]}, "(0, ζ, 0)": {"ζ = 0": [0, 0, 0, 40, 51, 65, 80, 91, 111, 126, 134, 146, 170, 178, 180, 187, 193, 216, 220, 221, 229, 277, 375, 384, 415, 418, 424, 468, 500, 509, 532, 550, 605, 618, 909, 936, 941, 944, 1022, 1052, 1067, 1116], "ζ = 1/2*": [32, 32, 36, 52, 60, 73, 88, 107, 109, 117, 133, 147, 161, 162, 178, 195, 205, 211, 221, 223, 231, 267, 362, 394, 414, 419, 428, 471, 501, 511, 532, 550, 604, 616, 910, 934, 939, 946, 1035, 1052, 1068, 1101], "ζ = 1": [32, 45, 46, 48, 65, 80, 101, 104, 109, 120, 133, 154, 158, 168, 190, 193, 193, 201, 222, 225, 235, 259, 354, 400, 413, 420, 431, 477, 500, 515, 535, 548, 603, 614, 912, 932, 940, 945, 1053, 1061, 1068, 1072]}, "(0, 0, ζ)": {"ζ = 0": [0, 0, 0, 40, 51, 65, 80, 94, 111, 115, 126, 134, 170, 178, 184, 187, 193, 195, 216, 220, 242, 248, 375, 384, 415, 424, 432, 460, 500, 509, 547, 550, 592, 605, 936, 941, 944, 1022, 1038, 1052, 1062, 1067], "ζ = 1/4*": [26, 27, 50, 61, 84, 85, 92, 105, 110, 118, 122, 130, 168, 170, 174, 187, 189, 206, 215, 220, 246, 252, 377, 380, 382, 384, 444, 458, 501, 507, 550, 553, 607, 616, 937, 942, 958, 1007, 1046, 1054, 1059, 1065], "ζ = 1/2": [45, 45, 50, 50, 101, 101, 107, 107, 113, 113, 147, 147, 167, 167, 173, 173, 196, 196, 221, 221, 253, 253, 345, 345, 382, 382, 451, 451, 503, 503, 555, 555, 621, 621, 941, 941, 983, 983, 1053, 1053, 1059, 1059]}}, "density_of_states": {"bin_width_cm-1": 100, "percent_of_modes": [14, 28, 11, 8, 6, 10, 4, 0, 0, 10, 9, 1]}, "mean_frequency_cm-1": 403, "mean_frequency_by_element_cm-1": {"Na": 196, "Hg": 85, "P": 617, "O": 481}, "debye_temperature_of_the_mean_frequency_K": 773, "widest_gap_cm-1": 281, "branch_groups": [{"branches": 22, "range_cm-1": [0, 283], "kinetic_energy_percent": {"O": 39, "Na": 27, "Hg": 26}}, {"branches": 6, "range_cm-1": [334, 477], "kinetic_energy_percent": {"O": 91}}, {"branches": 2, "range_cm-1": [500, 521], "kinetic_energy_percent": {"O": 75, "P": 24}}, {"branches": 2, "range_cm-1": [532, 555], "kinetic_energy_percent": {"O": 72, "P": 27}}, {"branches": 2, "range_cm-1": [591, 628], "kinetic_energy_percent": {"O": 77, "P": 21}}, {"branches": 8, "range_cm-1": [909, 1121], "kinetic_energy_percent": {"O": 69, "P": 31}}], "zero_point_energy_meV_per_atom": 75.0, "vibrational_free_energy_meV_per_atom": {"50 K": 75, "100 K": 72, "200 K": 59, "298 K": 39, "600 K": -56, "1000 K": -235}, "vibrational_entropy_J_per_K_mol_atoms": {"50 K": 2.8, "100 K": 7.6, "200 K": 16.1, "298 K": 22.7, "600 K": 36.9, "1000 K": 48.8}, "isochoric_heat_capacity_J_per_K_mol_atoms": {"50 K": 4.7, "100 K": 9.6, "200 K": 14.9, "298 K": 18.0, "600 K": 22.3, "1000 K": 23.9}, "isochoric_specific_heat_at_298_K_J_per_g_K": 0.396, "mean_on_site_force_constant_N_per_m": {"Na": 56, "Hg": 162, "P": 945, "O": 315}, "rms_displacement_along_one_axis_at_298_K_Å": {"Na": 0.113, "Hg": 0.107, "P": 0.081, "O": 0.111}, "rms_displacement_along_one_axis_at_0_K_Å": {"Na": 0.064, "Hg": 0.037, "P": 0.042, "O": 0.062}, "rms_displacement_by_axis_at_298_K_Å": {"Na": {"a": 0.109, "b": 0.121, "c": 0.107}, "Hg": {"a": 0.126, "b": 0.105, "c": 0.087}, "P": {"a": 0.081, "b": 0.089, "c": 0.073}, "O": {"a": 0.117, "b": 0.114, "c": 0.1}}}, "structure": {"cell": {"a": 5.858, "b": 9.394, "c": 6.464}, "sites": [["Na", "4a", 0, 0, 0], ["Hg", "4c", 0, 0.3059, 0.25], ["P", "4c", 0, 0.6391, 0.25], ["O", "8f", 0, 0.254, 0.5645], ["O", "8g", 0.2151, 0.5468, 0.25]], "relaxed_in": "r²SCAN", "starting_structure": "a calculated one from the Materials Project"}, "ground_state": {"method": "r²SCAN", "program": "dft", "energy_above_hull_meV_per_atom": 0, "magnetic_order": "none"}, "notes_on_the_results": {"notes": ["The zone's boundary is listed only where a wave doubles the cell. The softest mode there has 79% of its kinetic energy on Hg and 13% on O, and moves the atoms mostly along c."]}, "run_times": {"this_property": ["r²SCAN single point (14 atoms, 128 k-points): 6 s on 4 vCPUs (AMD EPYC 9R45).", "r²SCAN single point, 63 runs: from 8 s (14 atoms, 128 k-points) to 23 s (28 atoms, 64 k-points) on 16 vCPUs, summing to 17 min.", "r²SCAN DFPT permittivity and Born charges with their ground state (14 atoms, 96 k-points, further k-points of its own for the field's response): 15 s on 16 vCPUs (AMD EPYC).", "phonopy, phonon spectrum and thermal properties from given force constants (14 atoms): 3 s on 4 vCPUs (AMD EPYC).", "phonopy, phonon density of states from given force constants (14 atoms): 2 s on 4 vCPUs (AMD EPYC).", "phonopy, phonon dispersion from given force constants (14 atoms): 2 s on 4 vCPUs (AMD EPYC).", "Together these used 4.6 vCPU-hours."]}}